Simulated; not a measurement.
{"step": "SiH3N(CH3)2* → N(CH3)2* + SiH3*", "covered_by": "PF3*, 6 in the cell, or 3.8 a nm²", "face": "PtSi(011)", "about": "Part of a network of reactions for the thermal atomic layer deposition of PtSi on itself. The slab was cut from the crystal at rev-vdW-DF2's lattice (a = 5.657, b = 3.626, c = 5.967 Å), and is 8.2 Å thick, with its lowest 50% of atoms held and Si outermost. In rev-vdW-DF2 it had the lowest surface energy of 37 endings of 9 low-index faces that aren't polar, each in its smallest cell, at chemical potentials midway between those of the film's equilibria with its two neighbouring solids. In rev-vdW-DF2's tests of this slab with Cl, CO and an adatom, a finer k-mesh than the energies' moved an energy of adsorption by up to 0.02 eV (1.4%), and more held layers by 0.11 eV (9.7%), where the percentages are of those energies' mean size.", "method": "Plane-wave PAW DFT in our DFT code. rev-vdW-DF2 made the structures and vibrations, from starts that learned potentials proposed, and r²SCAN+rVV10, optB88-vdW and RPBE are single points on those structures. optB88-vdW is close kin to rev-vdW-DF2, so their agreement shows little. RPBE has no dispersion, so it binds large fragments too weakly, to the slab and to each other. A star marks what is adsorbed. Energies are electronic, with no zero-point energy unless they say so. PET-MAD ran with D3 dispersion. The slab is Pt48Si48, with its lowest 48 atoms held, in a cell of 1.58 nm² by 25 Å, with a dipole correction. Its k-mesh is 2×2 shifted for structures and 2×2 shifted for energies, which are extrapolated from a Gaussian smearing of 0.2 eV. Each energy had a search for lower electronic states. rev-vdW-DF2's also tested for a magnet, and the other methods have spin only where it found one. In a bond or a structure the slab's atoms are marked (s) and the layer's (l), and z is from the slab's highest atom under the layer alone. Atoms count as bonded within 1.22 times the sum of their covalent radii plus 0.1 Å, and hollows of different stacking aren't told apart. Wavenumbers are with the slab held still, so by the reduced mass the stretch of a bond to one of its atoms is too low, by up to about half where that atom is much the lighter. The layer is held still too, so the stretch of a heavy atom's bond to one of its light atoms can be several times too low. The layer's copies are spectators, and whatever the equation names is added to them. Every structure has that same count, which stay whole on the slab but are arranged anew, and its energy is taken against the layer alone, as its own search arranged it, which needn't be the lowest way. What is added can squeeze the spectators into the rest of a small cell, which can cost more than on a wide face at this coverage. Only a metal atom that is added, bare or in a complex, may bond to spectators, and not if one of its ligands is their like. Any other bond to one counts as another species, and so as another step. Whether such a layer would form, or last at a process's temperature, isn't tested here. Each reactant and product is at its lowest found, in a cell of its own with the whole layer. But SiH3N(CH3)2* was sought by landing the free molecule, so a lower form may lie behind a barrier. A path may pass through such a form, and the values still count from the given one.", "the_layer_alone_in_rev-vdW-DF2": {"copies_by_their_bonds": {"P to 2 Si": 2, "P to 1 Si": 2, "P to 1 Pt": 2}}, "search": "The learned potential PET-MAD began 18 scans and 40 guesses with the bonds half made, tried tops in 96 further arrangements of the spectators, and refined the lowest. Another search began from a low pose of SiH3N(CH3)2* that DFT had relaxed, and DFT also tried pulling that apart. DFT tried only the lowest few paths, and a lower one may exist. Moves between sites, of the spectators too, are taken to be faster than the step.", "known_errors": ["Against 15 barriers of small molecules on Ru, Rh, Ir and NiAl, derived from measurements (three are those of functionals that match molecular beams, one of them RPBE), the mean absolute error was 0.41 eV (46% of the mean size) in rev-vdW-DF2, 0.50 (55%) in r²SCAN+rVV10, 0.35 (39%) in optB88-vdW and 0.16 (18%) in RPBE. On average rev-vdW-DF2 put the 7 from the gas 0.56 eV (77%) too low, the 5 splittings on the surface 0.29 eV (31%) too low and the 3 recombinations 0.28 eV (22%) too high. In rev-vdW-DF2, 29 differences between them of over 0.2 eV (0.87 on average) were 58% off, and 86% had the right sign. So rev-vdW-DF2 missed our pass mark (0.2 eV and 25%, with differences under 50% off and 85% right in sign). RPBE met it. Trends between faces are barely tested. No measured case had a halogen, a precursor or a large ligand, or was on Mo or a silicide.", "That check is of clean faces. Among spectators only two values were checked, water's binding among O on Ru and CO's barrier to burning among O on Rh (with 0.44 of a layer, against the measured 0.5), and the mean absolute error was 0.18 eV (20% of the mean size) in rev-vdW-DF2, 0.33 (37%) in r²SCAN+rVV10, 0.18 (21%) in optB88-vdW and 0.27 (30%) in RPBE. These are too few for a pass.", "A lower arrangement may exist. A fragment that is no step's reactant has seldom had such a start.", "Of 161 random states and tops on covered faces, a search twice as long from another seed found one lower by over 0.1 eV for 29 (18%), by 1.12 eV at most, and only a higher one for 25. It found one for 1 of the 2 that had none.", "In 14 random cases with no spin in the narrower cells, VASP's r²SCAN+rVV10 gave the saddles' heights over their two ends within 0.008 eV of this program's on average (1.0% of their mean size), and 0.04 eV at worst."], "outcome": "The top is a saddle that was converged on DFT's forces, with a negative curvature along its mode. DFT relaxations from its two sides gave the structures before and after it. Those could stop at 0.05 eV/Å, so either may be a shelf and no true minimum.", "top_above_the_reactants_eV": {"covered": {"rev-vdW-DF2": 0.72, "r²SCAN+rVV10": 0.71, "optB88-vdW": 0.74, "RPBE": 0.67, "range": "0.07 eV, 10% of their mean size (0.03 eV without RPBE)"}, "clean": {"rev-vdW-DF2": 0.46, "r²SCAN+rVV10": 0.49, "optB88-vdW": 0.52, "RPBE": 0.53}}, "top_above_the_free_molecule_eV": {"covered": {"rev-vdW-DF2": -0.65, "r²SCAN+rVV10": -0.94, "optB88-vdW": -0.74, "RPBE": 0.99, "range": "1.93 eV, 233% of their mean size (0.29 eV without RPBE)", "signs": "differ, but only by RPBE's"}, "clean": {"rev-vdW-DF2": -0.93, "r²SCAN+rVV10": -1.14, "optB88-vdW": -0.91, "RPBE": 0.22}}, "rise_of_the_top_from_the_clean_face_eV": {"rev-vdW-DF2": 0.28, "r²SCAN+rVV10": 0.2, "optB88-vdW": 0.16, "RPBE": 0.77, "range": "0.61 eV, 173% of their mean size (0.12 eV without RPBE)", "signs": "agree"}, "rates": {"about": "By transition-state theory, at kT/h over the highest in free energy of the top and the two sides, with no tunnelling, diffusion or count of equivalent paths. Where two fragments meet, a constant is per site, and is to be multiplied by both coverages. The adsorbate's atoms vibrate harmonically on a rigid slab, with imaginary modes and those under 50 cm⁻¹ raised to that, which understates the entropy of what is loosely bound. They leave out the layer's own vibrations and the entropy of its arrangements. The products apart have no energy here, so no rise to them is counted.", "°C": [200, 300, 400], "forward": {"rev-vdW-DF2_zero_point_change_to_the_top_eV": -0.03, "rev-vdW-DF2_prefactor_over_the_top_at_300_°C_per_s": "2.6e+12", "log10_rate_constant_per_s": {"rev-vdW-DF2": [5.0, 6.3, 7.3], "r²SCAN+rVV10": [5.2, 6.5, 7.4], "optB88-vdW": [4.9, 6.2, 7.1], "RPBE": [5.6, 6.8, 7.6], "range": [0.7, 0.6, 0.5], "range_without_RPBE": [0.3, 0.3, 0.3]}}, "from_the_gas": {"about": "Of an ideal gas that is trapped at every collision, and then either leaves or takes this step, on 15 sites a nm². It assumes a free way to where the path begins, which may be a ready hole in the layer, so the real chance may be orders of magnitude lower.", "collisions_per_site_and_s_at_10_Pa": [9300.0, 8500.0, 7800.0], "log10_chance_per_collision_if_the_way_in_is_free": {"rev-vdW-DF2": [-0.6, -1.5, -2.1], "r²SCAN+rVV10": [0.0, 0.0, -0.3], "optB88-vdW": [-0.1, -0.7, -1.4], "RPBE": [-17.9, -15.9, -14.4], "range": [17.9, 15.9, 14.1], "range_without_RPBE": [0.6, 1.5, 1.8]}}}, "in_rev-vdW-DF2": {"apart": {"SiH3N(CH3)2*": "N to 1 Si"}, "along_the_path": {"before": {"eV_against_the_top_on_the_structures_mesh": -0.72, "parting_N5–Si10_Å": 1.85, "bonded": "N to 1 Si"}, "top": {"eV_against_the_top_on_the_structures_mesh": 0.0, "parting_N5–Si10_Å": 2.1, "bonded": "N to 1 Si; Si to 1 Si"}, "after": {"eV_against_the_top_on_the_structures_mesh": -0.94, "parting_N5–Si10_Å": 3.46, "bonded": "N to 1 Si; Si to 1 Si"}}, "at_the_top": {"bonds_to_the_slab_Å": {"N5–Si(s)": [1.86], "Si10–Si(s)": [2.83]}, "own_bonds_Å": {"C1–N5": 1.49, "N5–C6": 1.49, "N5–Si10": 2.1, "Si10–H11": 1.48, "Si10–H12": 1.5, "Si10–H13": 1.5}, "bader_charge_e": -0.18, "bader_charges_e": {"C1": 0.26, "N5": -1.45, "C6": 0.26, "Si10": 2.39}, "work_function_eV": {"the_layer_alone": 5.56, "with_it": 5.22}, "wavenumbers_cm-1": "241i 110 134 154 192 214 247 264 295 318 331 454 510 543 686 853 869 912 979 1070 1085 1095 1149 1198 1377 1405 1422 1428 1445 1449 2056 2091 2254 2943 2959 3019 3023 3059 3123", "to_the_nearest_spectators_Å": ["H8–F(l) 2.19", "H7–F(l) 2.38", "C1–F(l) 2.92"], "structure_Å": "C1 0.00 0.00 1.89; H2 -0.04 -1.07 1.62; H3 0.23 0.10 2.96; H4 0.78 0.49 1.30; N5 -1.33 0.63 1.61; C6 -2.32 -0.13 2.42; H7 -2.21 -1.20 2.22; H8 -3.34 0.18 2.17; H9 -2.14 0.05 3.50; Si10 -1.37 2.54 2.47; H11 -2.84 2.72 2.44; H12 -0.73 3.86 2.79; H13 -0.93 1.80 3.70; Si(s) -1.76 0.51 -0.19; Si(s) -0.73 3.66 -0.05; F(l) -4.94 1.67 2.07; F(l) -3.98 -2.64 2.89; F(l) 2.33 -1.51 2.78"}}, "notes": ["In RPBE the reactant lies above the free molecule at this structure, so barriers and rates from that state mean little there."], "doubts": ["The barrier to getting through the layer from the gas has no estimate here, and may be what limits this step."], "notes_on_the_results": {"doubts": ["The top is taken against the reactant's rearranged layer too."]}, "run_times": ["a search for a fragment's layers with the learned potential PET-MAD (144 atoms): 4,446 s on 16 vCPUs (AMD EPYC).", "anneals by molecular dynamics, and relaxations with a learned potential, and not DFT (120 atoms): 120 s on one shared H100.", "relaxations with a learned potential, and not DFT (120 atoms): 2 s on one shared H100.", "rev-vdW-DF2 relaxation of a slab in our DFT code, 5 runs (120 atoms): 235 to 426 s each on 16 vCPUs (AMD EPYC, Intel Xeon).", "rev-vdW-DF2 single point on a slab in our DFT code, with a search for lower electronic states, 5 runs (120 to 133 atoms): 41 to 670 s each on 16 vCPUs (AMD EPYC, Intel Xeon).", "a search for a fragment's poses with the learned potential PET-MAD (109 atoms): 1,189 s on 16 vCPUs (Intel Xeon).", "a search for a step's saddles with the learned potential PET-MAD, 3 runs (109 to 133 atoms): 1,421 to 4,672 s each on 16 vCPUs (AMD EPYC, Intel Xeon).", "a search for a fragment's poses among spectators with the learned potential PET-MAD (133 atoms): 485 s on 16 vCPUs (AMD EPYC).", "rev-vdW-DF2 search for a saddle and its ends in our DFT code, with the learned potential PET-MAD choosing the steps, 3 runs (133 atoms): 1,848 to 4,278 s each on 16 vCPUs (Intel Xeon).", "r²SCAN+rVV10 single point on a slab in our DFT code, with a search for lower electronic states, 3 runs (120 to 133 atoms): 166 to 285 s each on 16 vCPUs (AMD EPYC).", "optB88-vdW single point on a slab in our DFT code, with a search for lower electronic states, 3 runs (120 to 133 atoms): 45 to 62 s each on 16 vCPUs (AMD EPYC).", "RPBE single point on a slab in our DFT code, with a search for lower electronic states, 3 runs (120 to 133 atoms): 43 to 97 s each on 16 vCPUs (AMD EPYC, Intel Xeon).", "rev-vdW-DF2 force constants of an adsorbate by finite differences in our DFT code, 3 runs (133 atoms): 491 to 1,012 s each on 16 vCPUs (AMD EPYC, Intel Xeon)."]}